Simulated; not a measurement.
{"formula": "YbWN3", "space_group": "C2/c", "property": "relaxed structure and formation energy", "method": {"name": "r²SCAN", "program": "our DFT code", "known_error": "On compounds other than oxides and halides in our tests, it missed measured formation enthalpies by 0.06 eV per atom and volumes by 1.6% on average. Its competing phases and elements may have used any of our builds. Put on one zero, their energies agreed within 0.13 meV per atom in nine of ten, but about one magnetic run in fifty ended in another state."}, "notes": ["DFT took every step of the relaxation. No distortion of lower symmetry was looked for, except any that an order of spins or orbitals brings, so the crystal may be unstable against one.", "The values with spin–orbit coupling rest on a further run, with no atom moved and the spins started along c. All the others leave it out. In our tests on six compounds, our DFT code and VASP differed by 0.01 eV per atom on average in the coupling's effect on the formation energy.", "The hull is built from a list of measured and predicted phases of these elements, in the same method. Most of those were relaxed by a learned potential and then loosely by DFT, which in a few left the potential's cell as it was.", "In our tests the cohesive energies of 22 transition metals missed by 0.4 eV per atom on average, and a compound carries its elements' errors in proportion.", "A label such as Yb1 counts that element's sites, in the structure's order.", "The formation energy is relative to fcc Yb, bcc W and N₂ molecules.", "r²SCAN binds trivalent Yb too weakly, by about 0.6 eV for each Yb atom beyond its usual error, and divalent YbCl₂ by 0.4, in our tests against measurement. It also puts Yb's filled 4f levels too high, which narrows the gap of a compound of divalent Yb or closes it.", "Its gap is called direct or indirect in the zone of the magnetic cell, which is twice as large as the crystal's primitive cell and folds its bands.", "Beside the open 4f shell of trivalent Ce, Eu or Yb, the gap in r²SCAN usually opens at the 4f levels, and was 4 to 8 times too narrow in our tests on five oxides.", "r²SCAN can choose the wrong magnetic order, or give one to a crystal that really has none."], "caution": "Some of these results are doubtful; see the notes after them.", "values": {"formation_energy_eV_per_atom": -1.007, "energy_above_hull_meV_per_atom": 14, "cohesive_energy_eV_per_atom": 5.88, "band_gap_eV": 0.35, "gap_is_direct": false, "least_direct_gap_eV": 0.42, "density_g_per_cm3": 8.83, "volume_Å3_per_atom": 15.0, "magnetic_order": "antiferromagnetic", "kind_of_order_is_decided_in_this_method": true, "net_moment_μB_per_formula_unit": 0.0, "formation_energy_with_spin_orbit_eV_per_atom": -1.018, "band_gap_with_spin_orbit_eV": 0.33, "dimensions_of_bonding": 3, "is_polar": false, "nearest_neighbours_Å": {"W–N": 1.79, "Yb–N": 2.25}, "neighbours": {"Yb1": "6 N (2 at 2.25, 2 at 2.34 and 2 at 2.41 Å), 5 Yb (2 at 3.53, 1 at 3.54 and 2 at 3.60 Å) and 4 W (2 at 3.58 and 2 at 3.60 Å) [YbN₆ octahedron, angles 79 to 102°]", "Yb2": "6 N (2 at 2.28, 2 at 2.43 and 2 at 2.45 Å), 2 W at 3.19 Å and 3 Yb (1 at 3.54 and 2 at 3.60 Å)", "W": "4 N at 1.79 to 1.92 Å, 5 Yb (1 at 3.19 and 4 at 3.58 to 3.76 Å) and 2 W at 3.53 Å [WN₄ tetrahedron, angles 99 to 113°]", "N1": "1 W at 1.86 Å and 3 Yb (1 at 2.28, 1 at 2.34 and 1 at 2.41 Å)", "N2": "1 W at 1.79 Å and 2 Yb at 2.25 and 2.43 Å", "N3": "2 W at 1.87 and 1.92 Å (138° apart) and 1 Yb at 2.45 Å"}, "lowest_mixture_of_other_formulas": [{"formula": "Yb3W2N6", "space_group": "I4/mmm", "share_of_atoms": 0.733, "formation_energy_eV_per_atom": -1.217, "structure_is_by_analogy": true}, {"formula": "W2N3", "space_group": "Cm", "share_of_atoms": 0.167, "formation_energy_eV_per_atom": -0.562, "structure_is_from": "the Materials Project"}, {"formula": "N2", "space_group": "Pa-3", "share_of_atoms": 0.1, "formation_energy_eV_per_atom": -0.016, "structure_is_from": "the Materials Project"}], "energy_above_that_mixture_meV_per_atom": -19}, "structure": {"cell": {"a": 11.008, "b": 9.525, "c": 6.195, "beta": 112.51}, "sites": [["Yb", "4e", 0, 0.0893, 0.25], ["Yb", "4e", 0, 0.7179, 0.25], ["W", "8f", 0.2078, 0.4108, 0.222], ["N", "8f", 0.1103, 0.1056, 0.6549], ["N", "8f", 0.1296, 0.243, 0.1621], ["N", "8f", 0.1427, 0.4837, 0.9187]], "relaxed_in": "r²SCAN", "before_relaxation": {"source": "a guess, made by putting other elements into another crystal's structure, and relaxing or resizing it with learned potentials", "space_group": "C2/c", "cell": {"a": 11.163, "b": 9.505, "c": 6.209, "beta": 113.31}, "sites": [["Yb", "4e", 0, 0.0912, 0.25], ["Yb", "4e", 0, 0.7189, 0.25], ["W", "8f", 0.2092, 0.4114, 0.219], ["N", "8f", 0.11, 0.1048, 0.6559], ["N", "8f", 0.1302, 0.2431, 0.1627], ["N", "8f", 0.1434, 0.4813, 0.9114]]}}, "notes_on_the_results": {"notes": ["Through its 6 N, Yb1 shares edges with 5 Yb, and corners with 6 W. Through its 6 N, Yb2 shares edges with 3 Yb and 2 W, and corners with 4 W. Through its 4 N, W shares an edge with 1 Yb, and corners with 5 Yb and 2 W (W–N–W 138°).", "Started from a learned potential's guess instead, DFT relaxes the crystal into another form, which isn't clearly lower.", "The crystal lies 14 meV per atom above another structure of this formula, one built by analogy with a form of LuWN₃, in space group P2_1/m. That structure has a formation energy of −1.020 eV per atom and 15.0 Å³ per atom, and is listed with 10 atoms in its primitive cell. On its own mesh of k-points, that structure's gap is 0.2 eV in r²SCAN (a full calculation may find another magnetic order, and a gap that differs by about 1 eV).", "The relaxed crystal is itself among the listed phases, one built by analogy with a form of YWN₃.", "Spin–orbit coupling changes the gap by at most a third, and on average narrows the direct gaps by under a third of the least one, so the bands are taken not to be inverted by it. Its band edges weren't searched for again with spin–orbit coupling, so its gap with that may be too wide."]}, "run_times": {"relaxation_and_ground_state": ["The learned potential PET-MAD, first guess at the structure, which DFT may not use (20 atoms): 13 s on 4 vCPUs (AMD EPYC).", "Our DFT code, r²SCAN single point, 4 runs (20 atoms): from 23 s (75 k-points, light settings) to 55 s (36 k-points, spin-polarised) on 4 vCPUs (Intel Xeon), summing to 2.5 min.", "Our DFT code, r²SCAN single point, 61 runs (spin-polarised): from 7 s (20 atoms, 72 k-points, light settings) to 80 s (20 atoms, 144 k-points) on 16 vCPUs, summing to 32 min.", "Our DFT code, r²SCAN relaxation, 3 runs (20 atoms, spin-polarised): from 22 s (32 k-points, 5 steps) to 35 s (150 k-points, 8 steps) on 16 vCPUs, summing to 91 s.", "Our DFT code, r²SCAN single point with band energies, 3 runs (40 atoms, spin-polarised): from 38 s (24 k-points, bands at 12 k-points) to 3.4 min (72 k-points, bands at 155 k-points) on 16 vCPUs (Intel Xeon), summing to 5.8 min.", "Our DFT code, r²SCAN+SOC single point with band energies (40 atoms, 24 k-points, bands at 12 k-points): 3.0 min on 16 vCPUs (Intel Xeon).", "Together these used 11 vCPU-hours."]}}